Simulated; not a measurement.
{"formula": "CaCu3Ge4O12", "space_group": "Im-3", "property": "band gap", "method": {"name": "HSE06, without phonons or spin–orbit coupling", "program": "dft", "known_error": "In our tests on nine magnetic oxides of copper, HSE06's gap was always wider than the measured one, by 1.4 eV on average."}, "notes": ["The least direct gap is taken within one spin.", "HSE06's band edges were sought on its k-mesh, at points where the ground state's bands lie at or near their edges, and where its own levels pointed to a narrower gap. So a place that symmetry doesn't fix is usually taken from those bands, and is only rough.", "Excitations within a partly filled d shell can absorb light far below this gap.", "Coordinates of k are in the reciprocal axes of the conventional cell.", "The remaining notes are on the crystal's structure and ground state.", "The measured crystal that matches it was made under high pressure, and may be only metastable at normal pressure.", "r²SCAN can choose the wrong magnetic order, or give one to a crystal that really has none."], "structure": {"cell": {"a": 7.218}, "sites": [["Ca", "2a", 0, 0, 0], ["Cu", "6b", 0, 0.5, 0.5], ["Ge", "8c", 0.25, 0.25, 0.25], ["O", "24g", 0, 0.1844, 0.3007]], "relaxed_in": "r²SCAN", "starting_structure": "a measured one from the Crystallography Open Database"}, "values": {"band_gap_eV": 3.84, "gap_type": "indirect", "valence_top_at": "near k = (0.67, 0, 0.25)", "conduction_bottom_at": "Γ", "least_direct_gap_eV": 4.02, "least_direct_gap_at": "Γ", "sizes_of_the_largest_moments_within_atomic_spheres_μB": {"Cu": 0.75}}, "measured": ["Measured: ordered moment 1.1 μB (polycrystal, for Cu, 5 K, SQUID saturation magnetization per Cu)."], "ground_state": {"method": "r²SCAN", "program": "dft", "energy_above_hull_meV_per_atom": 45, "band_gap_eV": 1.88, "magnetic_order": "ferromagnetic"}, "notes_on_the_results": {"notes": ["Both edges belong to the majority spin."]}, "run_times": {"this_property": ["HSE06 single point with band energies (20 atoms, 32 k-points, bands at 2 k-points, spin-polarised): 34 s on 16 vCPUs (AMD EPYC)."]}}